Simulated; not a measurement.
{"formula": "Ca3Ga3Al2", "space_group": "Cmcm", "property": "orbital make-up of the electronic states", "method": {"name": "r²SCAN, with Löwdin's projections of the states", "program": "our DFT code", "known_error": "In our tests on 61 crystals, our DFT code and VASP agreed within 0.05 eV on a centre and 1 point on a share nine times in ten, but another choice of orbitals often changes a share by 10 to 60% of itself, and typically moves a centre by 0.1 eV, or by 0.3 for an early metal's d and 0.7 for a metal's p."}, "notes": ["Our DFT code projects the states on free atoms' orbitals, made orthogonal by Löwdin's method, and our own script averages over energy, so counts and shares are approximate.", "A shell's centre is the mean energy of the middle 80% of its filled states, over all its element's atoms, and its marks are the means around their 10% and 90% points. Its count includes its share of the bonds, so a formally empty shell has one too.", "Energies are from the Fermi level, and states are counted down to −17 eV. A shell may have gaps between its marks, so its centre is a mean and needn't be a level. Weight in a distant band can pull a mark far out, and the centre too.", "Densities of states are of both spins, and are converged to about 5%, except beside narrow peaks and in dips. Those at the Fermi level are averaged over about 0.1 eV, so beside a steep edge they take in its tail.", "The rest of the states lies in shells that aren't named, such as most elements' outer s, or in no orbital, as between the atoms. Most metals' empty p shells aren't projected on, so their neighbours' counts and shares take in part of that weight.", "The empty d shell of Ca is projected on for the shares, and not for the counts.", "The d shell of Ca is wide enough to take in part of the neighbours' states, so its weight at the Fermi level can be too high."], "values": {"filled_shells": {"Ga 4s": {"electrons_per_atom": 1.3, "centre_eV": -6.35, "lower_mark_eV": -8.6, "upper_mark_eV": -2.4}, "Ga 4p": {"electrons_per_atom": 2.8, "centre_eV": -2.22, "lower_mark_eV": -5.7, "upper_mark_eV": -0.5}, "Al 3p": {"electrons_per_atom": 2.4, "centre_eV": -2.95, "lower_mark_eV": -7.2, "upper_mark_eV": -0.7}}, "states_at_the_fermi_level_per_eV_per_atom": 0.27, "mean_states_per_eV_per_atom_in_ranges_from_the_fermi_level": {"−1.5 to 0 eV": 0.48, "−0.3 to 0 eV": 0.31, "0 to 0.3 eV": 0.27, "0 to 1.5 eV": 0.46}, "shares_at_the_fermi_level_percent": {"Ga 4p": 43, "Ca 3d": 32, "Al 3p": 14, "Ga 4s": 3, "the rest": 7}, "states_at_the_fermi_level_per_eV_per_atom_of_its_element": {"Ca 3d": 0.23, "Ga 4s": 0.025, "Ga 4p": 0.31, "Al 3p": 0.15}}, "structure": {"cell": {"a": 4.449, "b": 10.969, "c": 14.854}, "sites": [["Ca", "4c", 0, 0.1295, 0.25], ["Ca", "8f", 0, 0.4159, 0.1115], ["Ga", "4c", 0, 0.8313, 0.25], ["Ga", "8f", 0, 0.1102, 0.036], ["Al", "8f", 0, 0.2884, 0.5932]], "relaxed_in": "r²SCAN", "starting_structure": "a calculated one from the Alexandria database"}, "ground_state": {"method": "r²SCAN", "program": "our DFT code", "energy_above_hull_meV_per_atom": 0, "magnetic_order": "none"}, "notes_on_the_results": {"notes": ["Within 1.5 eV of the Fermi level the density of states, per eV and atom and averaged over about 0.1 eV, is highest (0.69) at the upper end of that range. Within 1.5 eV of the Fermi level it is lowest (0.26) at +0.15 eV."]}, "run_times": {"this_property": ["Our DFT code, r²SCAN single point with density of states, 2 runs (16 atoms, 243 k-points, 1,280-point k-mesh for the density of states): 50 to 51 s each on 16 vCPUs (AMD EPYC).", "Of these, the runs added for the analysis of the shells (methods run: r²SCAN) used 13 vCPU-minutes.", "Of these, the runs added for the analysis of the Fermi level (methods run: r²SCAN) used 14 vCPU-minutes.", "A calculation may also rest on runs that weren't added for it."]}}